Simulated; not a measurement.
{"material": "amorphous SiO₂/largely crystalline HfO₂ with an oxide layer of 50% Nb and 50% W", "family": "dipole layers between amorphous silica and largely crystalline hafnia", "design": {"dopant": "W", "codopant": "Nb", "share": 50}, "added_cations_1e14_per_cm2": {"Nb": 3.63, "W": 3.63}, "method": "Learned potentials made this structure. NEP89 quenched the two films, and PET-MAD relaxed them, and then, with every mass set to 25 u, melted the middle of the stack at 5000 K, held it at 3200 K for 4.5 ps, cooled it to 1400 K in 9 ps and then to 100 K, and relaxed it. r²SCAN at 500 eV (PAW, Γ point, dipole correction) then relaxed it for up to 12 steps, towards 0.12 eV/Å. Atoms tagged 0 stayed where the potentials put them, and those tagged 2 moved as one body. The undoped stacks' and crystalline oxides' values were calculated beforehand in the DFT code, with the same PAW files. A threshold shift is the vacuum step of a blank, which is the same stack with a layer of HfO₂, less this stack's.", "check_against_measurements": "This method missed its check: for six elements, differences between mean shifts were 0.32 V off, where 0.25 was allowed and predicting no change gives 0.44. That supports a large change's direction, and not its size. The other quantities are unchecked. No measured shift was compared for Nb. No measured shift was compared for W.", "limits": "There is no silicon channel, gate metal or fixed charge, and the layer was put at the interface by hand. The potentials have no explicit long-range electrostatics. PET-MAD's energies favour large dipoles more than r²SCAN's do, so it probably exaggerates differences between layers. The slab's free faces can set its gap. The melt's height is fixed by an assumed volume for each oxide, which the added thickness mostly repeats.", "note": "This is one small glass. Its step scatters from glass to glass by 0.6 to 1.2 V, depending on the layer, so only the mean of many is a prediction. A state's shares are as the DFT code divides it among the atoms, and another division would give other shares.", "zero_of_the_shifts": "The blank only adds HfO₂ to HfO₂, which should shift nothing, yet its vacuum step lies 0.26 ± 0.05 V from that of the stack with no layer, for an unknown cause. So the zero of these shifts is unsure by about that much, and those from the blank were mostly more negative than the measured ones. This layer's mean shift is negative from the blank and positive from the stack with no layer, so the calculation doesn't show which way it moves a threshold.", "threshold_shift_of_all_cells_V": {"mean": -0.251, "standard_error": 0.067, "cells": 125, "mean_from_the_stack_with_no_layer": 0.015}, "r2SCAN": {"vacuum_step_hafnia_less_silica_eV": -1.422, "slab_gap_eV": 3.01, "highest_filled_state_shares": {"Si": 0.0, "O": 0.95, "Hf": 0.05, "W": 0.0, "Nb": 0.0}, "lowest_empty_state_shares": {"Si": 0.0, "O": 0.33, "Hf": 0.03, "W": 0.21, "Nb": 0.42}, "threshold_shift_V": -0.98, "largest_force_left_eV_per_angstrom": 0.119, "dopants": {"Nb": {"effective_coordination_number": 4.36, "oxygen_bond_angstrom": 1.889, "share_of_its_oxygens_on_Si": 0.13, "share_of_its_oxygens_on_Hf": 0.33}, "W": {"effective_coordination_number": 4.44, "oxygen_bond_angstrom": 1.825, "share_of_its_oxygens_on_Si": 0.05, "share_of_its_oxygens_on_Hf": 0.63}}, "Si_O_Si_bridges": 46, "oxygens_on_one_Si": 4, "O_O_bonds": 0}, "structure_from_the_learned_potentials": {"cell_angstrom": [10.5, 10.5, 30.0], "elements": "Si O O O O O Si Si Si O O Si O O O O Si O Si O O Si Si O O O Si O O Si O O Si Si O Si O Si O O Si Si Si O O O O O Si O O O O O O O O O Si O O O Si O Si O Si O O O Si O Hf Hf Hf O O O O O O O O O O O O Hf Hf Hf O O Hf Hf Hf O Hf Hf O Hf Hf O O O O O Hf O O O Hf Hf O Hf O O O Hf O Hf O O O O O O O O Hf O O O O O O Hf Hf Hf O Hf O O O O W O O O O O Nb Nb O O O O O O Nb O O Nb O O O O W O O O O O W W", "tags": "111000101110100101011000000101000111100011001001010100101011011010010101222211222112211111121122212121211122111121112212211112222212212122211122111111111111111111111111111111", "positions_angstrom": [[9.914, 6.044, 11.048], [9.148, 5.477, 9.722], [4.4, 10.107, 9.699], [1.648, 9.165, 5.48], [3.771, 7.743, 5.103], [7.476, 1.032, 5.744], [3.323, 1.712, 12.171], [8.667, 5.42, 8.157], [7.544, 6.176, 12.94], [2.251, 9.5, 10.883], [6.102, 3.901, 10.61], [5.131, 8.196, 5.89], [0.318, 9.86, 12.514], [7.151, 5.95, 8.037], [3.136, 3.356, 7.046], [5.866, 6.526, 10.372], [9.757, 3.975, 6.134], [8.915, 5.538, 12.265], [4.71, 3.02, 7.018], [4.045, 2.383, 10.906], [2.126, 4.4, 9.141], [0.182, 9.459, 6.097], [2.316, 7.725, 5.799], [6.136, 0.165, 7.766], [9.752, 8.157, 5.759], [8.655, 4.036, 7.323], [6.038, 0.501, 6.206], [2.804, 0.791, 15.138], [9.465, 2.635, 5.329], [2.473, 5.552, 10.255], [4.958, 1.707, 6.08], [1.26, 6.576, 5.38], [10.224, 6.617, 5.944], [3.839, 9.648, 11.162], [4.016, 0.257, 12.335], [5.433, 2.539, 10.094], [9.695, 7.552, 21.208], [5.891, 5.716, 7.048], [1.317, 1.88, 8.347], [0.708, 3.971, 6.851], [5.972, 10.367, 9.342], [5.389, 5.218, 11.229], [0.189, 0.71, 8.506], [9.818, 6.382, 7.516], [7.261, 7.655, 12.259], [0.458, 9.828, 7.672], [9.933, 0.17, 5.381], [6.38, 1.218, 10.176], [9.016, 1.282, 6.097], [1.746, 1.465, 11.809], [6.062, 6.858, 5.874], [0.068, 0.364, 10.069], [9.345, 1.273, 7.718], [4.539, 5.926, 7.94], [3.075, 6.99, 9.676], [2.402, 7.455, 7.409], [9.979, 7.655, 11.371], [9.585, 5.311, 5.206], [1.084, 0.066, 11.297], [3.74, 5.119, 11.242], [4.741, 8.423, 7.46], [4.76, 8.428, 11.674], [0.077, 8.274, 12.765], [5.104, 2.772, 8.562], [6.205, 7.955, 11.069], [5.697, 9.625, 5.383], [1.774, 3.389, 7.917], [1.014, 5.635, 11.014], [5.662, 4.224, 6.448], [6.15, 5.361, 12.664], [3.788, 7.325, 8.216], [6.736, 9.061, 9.98], [4.37, 4.536, 24.458], [7.871, 9.789, 24.476], [6.12, 1.872, 23.361], [7.87, 0.757, 23.083], [0.571, 9.656, 16.022], [8.414, 10.25, 20.407], [6.122, 8.494, 24.845], [4.372, 3.283, 22.873], [7.874, 8.538, 22.89], [0.936, 7.228, 19.183], [0.448, 6.195, 15.575], [6.118, 5.683, 24.89], [6.117, 0.438, 24.897], [6.104, 7.603, 21.197], [4.831, 10.093, 19.677], [2.628, 5.921, 19.301], [4.261, 8.573, 20.793], [6.052, 6.1, 19.455], [5.922, 4.925, 21.101], [4.37, 0.756, 23.075], [6.378, 2.693, 18.006], [0.842, 3.364, 20.645], [4.37, 9.79, 24.472], [0.87, 0.757, 23.076], [0.87, 4.538, 24.463], [7.818, 3.34, 20.794], [4.373, 8.536, 22.889], [3.26, 0.77, 19.584], [7.869, 4.536, 24.461], [7.976, 1.973, 19.263], [2.62, 0.44, 24.893], [2.432, 0.085, 17.94], [8.962, 0.694, 14.788], [9.281, 3.998, 14.832], [2.622, 7.126, 23.37], [9.617, 3.244, 24.836], [0.409, 2.046, 19.112], [9.234, 0.238, 17.609], [4.474, 3.554, 20.757], [0.998, 8.527, 20.782], [9.623, 8.496, 24.846], [9.844, 5.904, 19.194], [5.801, 6.451, 17.258], [2.685, 4.584, 20.84], [7.871, 6.012, 23.077], [9.62, 1.875, 23.365], [2.614, 9.804, 20.893], [9.622, 7.127, 23.371], [2.622, 5.685, 24.891], [8.005, 6.715, 19.512], [6.079, 0.771, 17.415], [9.559, 4.598, 20.686], [0.986, 4.656, 19.031], [2.622, 3.244, 24.828], [0.866, 3.284, 22.879], [9.622, 0.439, 24.897], [2.62, 1.873, 23.359], [7.87, 3.284, 22.876], [6.121, 2.279, 21.298], [9.62, 5.684, 24.891], [0.872, 6.009, 23.077], [5.703, 3.844, 16.522], [0.871, 8.535, 22.889], [7.91, 8.41, 20.688], [0.87, 9.791, 24.472], [6.121, 7.127, 23.369], [6.119, 3.242, 24.83], [2.22, 6.449, 14.75], [9.605, 2.104, 21.243], [7.752, 6.234, 14.54], [4.372, 6.009, 23.072], [2.62, 8.497, 24.843], [6.077, 9.516, 17.356], [2.596, 7.256, 21.215], [1.328, 7.363, 13.222], [4.42, 4.804, 18.817], [3.463, 2.581, 13.512], [9.095, 7.706, 16.607], [2.466, 9.853, 16.21], [9.245, 9.287, 15.671], [4.214, 5.732, 14.976], [2.868, 5.94, 17.144], [8.041, 2.561, 16.795], [0.28, 10.015, 19.727], [4.281, 7.246, 19.337], [4.41, 9.146, 16.901], [9.34, 2.3, 15.61], [9.508, 8.387, 14.033], [9.114, 5.155, 17.467], [9.195, 5.806, 15.761], [6.83, 8.711, 18.764], [3.312, 3.35, 16.418], [4.584, 2.275, 19.122], [7.177, 9.3, 15.953], [9.527, 0.805, 19.272], [7.056, 4.257, 19.059], [2.75, 8.241, 15.323], [2.619, 2.075, 21.088], [0.772, 2.28, 15.867], [1.845, 4.346, 14.4], [4.583, 5.293, 16.676], [2.381, 2.789, 15.079]]}, "structure_after_r2SCAN": {"cell_angstrom": [10.5, 10.5, 30.0], "elements": "Si O O O O O Si Si Si O O Si O O O O Si O Si O O Si Si O O O Si O O Si O O Si Si O Si O Si O O Si Si Si O O O O O Si O O O O O O O O O Si O O O Si O Si O Si O O O Si O Hf Hf Hf O O O O O O O O O O O O Hf Hf Hf O O Hf Hf Hf O Hf Hf O Hf Hf O O O O O Hf O O O Hf Hf O Hf O O O Hf O Hf O O O O O O O O Hf O O O O O O Hf Hf Hf O Hf O O O O W O O O O O Nb Nb O O O O O O Nb O O Nb O O O O W O O O O O W W", "tags": "111000101110100101011000000101000111100011001001010100101011011010010101222211222112211111121122212121211122111121112212211112222212212122211122111111111111111111111111111111", "positions_angstrom": [[9.868, 6.098, 11.048], [9.124, 5.486, 9.728], [4.365, 10.19, 9.696], [1.648, 9.165, 5.48], [3.771, 7.743, 5.103], [7.476, 1.032, 5.744], [3.267, 1.778, 12.173], [8.667, 5.42, 8.157], [7.462, 6.256, 12.918], [2.213, 9.557, 10.876], [6.063, 3.951, 10.601], [5.131, 8.196, 5.89], [0.266, 9.92, 12.506], [7.151, 5.95, 8.037], [3.136, 3.356, 7.046], [5.799, 6.577, 10.345], [9.757, 3.975, 6.134], [8.854, 5.628, 12.276], [4.71, 3.02, 7.018], [4.02, 2.426, 10.912], [2.09, 4.416, 9.141], [0.182, 9.459, 6.097], [2.316, 7.725, 5.799], [6.136, 0.165, 7.766], [9.752, 8.157, 5.759], [8.655, 4.036, 7.323], [6.038, 0.501, 6.206], [2.56, 0.895, 15.088], [9.465, 2.635, 5.329], [2.428, 5.584, 10.245], [4.958, 1.707, 6.08], [1.26, 6.576, 5.38], [10.224, 6.617, 5.944], [3.797, 9.724, 11.155], [3.958, 0.321, 12.344], [5.409, 2.575, 10.103], [9.425, 7.693, 21.199], [5.891, 5.716, 7.048], [1.317, 1.88, 8.347], [0.708, 3.971, 6.851], [5.944, 10.419, 9.342], [5.332, 5.266, 11.206], [0.189, 0.71, 8.506], [9.818, 6.382, 7.516], [7.201, 7.722, 12.219], [0.458, 9.828, 7.672], [9.933, 0.17, 5.381], [6.362, 1.257, 10.192], [9.016, 1.282, 6.097], [1.696, 1.518, 11.788], [6.062, 6.858, 5.874], [0.02, 0.387, 10.065], [9.345, 1.273, 7.718], [4.539, 5.926, 7.94], [3.057, 7.012, 9.669], [2.402, 7.455, 7.409], [9.907, 7.72, 11.326], [9.585, 5.311, 5.206], [1.042, 0.113, 11.29], [3.692, 5.144, 11.226], [4.741, 8.423, 7.46], [4.708, 8.494, 11.647], [-0.065, 8.35, 12.745], [5.104, 2.772, 8.562], [6.142, 8.006, 11.039], [5.697, 9.625, 5.383], [1.774, 3.389, 7.917], [0.972, 5.695, 11.005], [5.662, 4.224, 6.448], [6.08, 5.423, 12.641], [3.788, 7.325, 8.216], [6.691, 9.1, 9.956], [4.097, 4.696, 24.449], [7.597, 9.948, 24.467], [5.847, 2.032, 23.352], [7.597, 0.916, 23.075], [0.304, 9.857, 15.945], [8.083, 10.397, 20.357], [5.849, 8.654, 24.837], [4.098, 3.443, 22.864], [7.601, 8.698, 22.882], [0.682, 7.361, 19.17], [0.239, 6.201, 15.637], [5.845, 5.843, 24.882], [5.844, 0.597, 24.888], [5.828, 7.76, 21.182], [4.554, 10.229, 19.66], [2.358, 6.041, 19.272], [3.987, 8.712, 20.776], [5.787, 6.253, 19.447], [5.63, 5.099, 21.099], [4.097, 0.916, 23.067], [6.162, 2.813, 18.001], [0.578, 3.487, 20.63], [4.097, 9.95, 24.464], [0.597, 0.917, 23.068], [0.597, 4.697, 24.455], [7.571, 3.481, 20.793], [4.099, 8.696, 22.881], [2.996, 0.913, 19.559], [7.596, 4.696, 24.453], [7.752, 2.138, 19.252], [2.347, 0.6, 24.885], [2.152, 0.209, 17.923], [8.671, 0.812, 14.756], [8.995, 4.126, 14.816], [2.349, 7.286, 23.362], [9.344, 3.404, 24.828], [0.165, 2.146, 19.114], [8.968, 0.326, 17.601], [4.223, 3.694, 20.736], [0.734, 8.653, 20.78], [9.35, 8.656, 24.838], [9.582, 6.048, 19.213], [5.548, 6.576, 17.241], [2.425, 4.719, 20.808], [7.598, 6.171, 23.069], [9.346, 2.034, 23.356], [2.333, 9.941, 20.848], [9.349, 7.287, 23.363], [2.349, 5.845, 24.882], [7.74, 6.836, 19.533], [5.944, 0.865, 17.473], [9.299, 4.736, 20.694], [0.707, 4.781, 19.023], [2.348, 3.404, 24.82], [0.592, 3.444, 22.871], [9.348, 0.599, 24.889], [2.347, 2.033, 23.351], [7.597, 3.444, 22.867], [5.86, 2.432, 21.283], [9.347, 5.844, 24.883], [0.599, 6.169, 23.068], [5.481, 3.953, 16.514], [0.598, 8.695, 22.881], [7.636, 8.556, 20.68], [0.597, 9.951, 24.463], [5.848, 7.287, 23.361], [5.846, 3.402, 24.822], [1.994, 6.512, 14.804], [9.339, 2.24, 21.24], [7.578, 6.376, 14.518], [4.098, 6.169, 23.064], [2.347, 8.657, 24.835], [5.857, 9.623, 17.319], [2.332, 7.395, 21.214], [1.144, 7.417, 13.257], [4.166, 4.935, 18.798], [3.346, 2.674, 13.501], [8.889, 7.843, 16.536], [2.212, 9.989, 16.203], [9.012, 9.434, 15.582], [4.002, 5.841, 14.972], [2.615, 6.011, 17.116], [7.855, 2.692, 16.804], [-0.037, 10.122, 19.744], [3.996, 7.384, 19.314], [4.186, 9.363, 16.806], [9.092, 2.433, 15.559], [9.317, 8.508, 13.956], [8.82, 5.301, 17.496], [8.961, 5.936, 15.789], [6.533, 8.775, 18.748], [3.07, 3.454, 16.37], [4.333, 2.408, 19.094], [6.939, 9.394, 15.907], [9.255, 0.924, 19.247], [6.771, 4.383, 19.072], [2.404, 8.295, 15.466], [2.362, 2.212, 21.075], [0.534, 2.406, 15.773], [1.644, 4.426, 14.298], [4.35, 5.39, 16.674], [2.17, 2.883, 15.013]]}, "run_times": ["melt and quench of 2 cells with the learned potential PET-MAD, 64 runs (174 atoms): 2,181 to 5,642 s each on 4 vCPUs (AMD EPYC, Intel Xeon).", "r²SCAN relaxation, 128 runs (174 atoms): 111 to 949 s each on 16 vCPUs (AMD EPYC, Intel Xeon).", "HSE06 single point, 4 runs (174 atoms): 442 to 530 s each on 16 vCPUs (AMD EPYC)."]}